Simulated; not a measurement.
{"formula": "AgPa2NbO8", "space_group": "I-4", "property": "refractive index and optical absorption", "method": {"name": "r²SCAN by independent particles, moved to HSE06's gap, without excitons, local fields, phonons or spin–orbit coupling", "program": "our DFT code", "known_error": "In our tests on 54 crystals with direct gaps over 1.2 eV, it missed the refractive index measured below the gap by 3% on average, while Abbe numbers were about a quarter too high, and absorption near the edge was often only half the measured."}, "notes": ["If p, d or f levels of Pa form a band edge, spin–orbit coupling mixes them, which can brighten a weak or forbidden transition, though not one that parity forbids. r²SCAN misplaces the f levels of Pa, so the transitions from or to them are unreliable.", "The onsets share the error of HSE06's gap. In our three tests on gaps that end in an empty f level, HSE06 without spin–orbit coupling lay 0 to 1.1 eV above the measured optical gap.", "Coordinates of k are in the reciprocal axes of the conventional cell.", "The remaining notes are on the crystal's structure and ground state.", "Few compounds of Pa have been made, so a missing competing phase is likelier than usual.", "Where empty 5f levels set the gap, that in r²SCAN can be far narrower than a hybrid functional's, and we haven't tested it against measurement.", "With spin–orbit coupling a gap in r²SCAN is usually too narrow, so it needn't be nearer the real one than the gap without."], "caution": "Some of these results are doubtful; see the notes after them.", "structure": {"cell": {"a": 5.385, "c": 10.89}, "sites": [["Ag", "2a", 0, 0, 0], ["Pa", "2b", 0, 0, 0.5], ["Pa", "2c", 0, 0.5, 0.25], ["Nb", "2d", 0, 0.5, 0.75], ["O", "8g", 0.1837, 0.2835, 0.3924], ["O", "8g", 0.1906, 0.2774, 0.6562]], "relaxed_in": "r²SCAN", "starting_structure": "a calculated one from the Alexandria database"}, "values": {"refractive_index_at_long_wavelengths": 2.28, "electronic_permittivity": 5.19, "refractive_index_at_589_nm": 2.37, "refractive_index_at_589_nm_by_polarisation": {"across c": 2.36, "along c": 2.38}, "birefringence_at_long_wavelengths": 0.02, "birefringence_at_589_nm": 0.025, "abbe_number": 18, "onset_of_direct_absorption_at_1_per_μm_eV": 3.59, "onset_above_band_gap_eV": 0.15, "onset_of_direct_absorption_at_10_per_μm_eV": 3.77, "direct_absorption_at_589_nm_per_μm": 0, "efficiency_of_an_ideal_solar_cell_0.5_μm_thick_by_direct_absorption_percent": 0.9}, "ground_state": {"method": "r²SCAN", "program": "our DFT code", "energy_above_hull_meV_per_atom": 37, "magnetic_order": "none"}, "repeats": [{"of": "an absorption spectrum", "report": ["Optical spectrum by independent particles, in VASP with r²SCAN, on the structure that r²SCAN relaxed in our DFT code, without excitons, local fields, phonons or spin–orbit coupling. It takes from our DFT code what the highest bands add to ε₁. VASP's own direct gap at our DFT code's k-point is 2.25 eV, against 2.24 in our DFT code. VASP's spectrum is moved to the first run's gaps in HSE06, which weren't repeated here.", "It gives: Kane energy of the transition across the least direct gap, 0.00 eV; photon energy at which absorption reaches 1 per μm, 3.59 eV; height of the onset of absorption above the band gap, 0.16 eV; absorption coefficient at 589 nm, 0.00 per μm; spread of the onset of absorption between polarisations, 0.01 eV; refractive index at 589 nm, 2.37; birefringence at 589 nm, 0.024; electronic permittivity by independent particles, 5.19; Abbe number, 18.4; long-wave birefringence by independent particles, 0.020; limiting solar efficiency of a film 500 nm thick, 0.9%."]}], "notes_on_the_results": {"notes": ["Every transition is moved up by 1.29 eV, which makes the least direct gap 3.53 eV, as in HSE06. The band gap in HSE06 is 3.44 eV, and without phonons nothing is absorbed between the two.", "The transition across r²SCAN's least direct gap, at the zone-boundary point k = (0, 0, 1), is forbidden or nearly so: its Kane energy 2|p|²/m is under 0.01 eV. No transition at that point up to 3.0 eV higher has a mean Kane energy of 1 eV.", "The polarisations' onsets lie close together: their spread, from where one reaches 1 per μm to where all do, is 0.01 eV.", "Up to 11 eV, the mean ε₂, smoothed by 0.1 eV, has peaks of 3.7 at 4.0 eV, 5.2 at 5.5 eV, 5.1 at 6.8 eV and 5.6 at 9.6 eV.", "Spin–orbit coupling, which is left out, narrows the least direct gap by 0.15 eV, and may move the onsets by as much."]}, "run_times": {"this_property": ["Our DFT code, HSE06 single point with band energies (12 atoms, 75 k-points, bands at 6 k-points): 50 s on 16 vCPUs (AMD EPYC).", "Our DFT code, r²SCAN single point with independent-particle optics (12 atoms, 128 k-points, 118 bands, k·p interpolation between the k-points): 2.1 min on 4 vCPUs (Intel Xeon).", "Our DFT code, r²SCAN single point with independent-particle optics (12 atoms, 128 k-points, 1 k-point for the optics, 47 empty bands): 49 s on 4 vCPUs (Intel Xeon).", "Together these used 25 vCPU-minutes."]}}